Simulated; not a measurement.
{"formula": "Ba4Ag3Ge20", "space_group": "Pm-3n", "property": "relaxed structure and ground state", "method": {"name": "PBE0", "program": "dft", "in_general": "The crystal is relaxed with density functional theory in a plane-wave PAW code, using PBE0, a hybrid functional with a quarter of exact exchange, with spin. DFT starts from a learned potential's guess (PET-MAD or PET-OMat) where that lies near the starting structure, and from the starting structure too where the guess goes far. A few collinear magnetic orders are tried wherever a moment survives, and the relaxation keeps the starting symmetry unless such an order lowers it. All this is at 0 K, for perfectly ordered crystals, without zero-point energy, spin–orbit coupling, a Hubbard U or long-range dispersion forces. Here r²SCAN relaxes each crystal first and searches its magnetic orders. PBE0 then relaxes it again on a coarser k-mesh, and its energy is corrected to the usual mesh by the change that r²SCAN shows between the two. In HSE06, where we tested it, that leaves an error of about 2 meV per atom in an insulator, and up to 20 in a metal. Where both functionals give a crystal no moments and a gap of over 0.15 eV, and r²SCAN shows that the coarser mesh displaces its structure, that is corrected in the same way."}, "notes": ["PBE0 began from r²SCAN's result, and ran on a coarser k-mesh. Its energy is corrected to the usual mesh by the change that r²SCAN shows between the two, which in a metal leaves it uncertain by 5 to 20 meV per atom."], "values": {"volume_Å3_per_atom": 23.89, "density_g_per_cm3": 5.99, "formation_energy_eV_per_atom": -0.269, "band_gap_eV": 0.0, "magnetic_order": "none"}, "structure": {"cell": {"a": 10.886}, "sites": [["Ba", "2a", 0, 0, 0], ["Ba", "6c", 0.25, 0, 0.5], ["Ag", "6d", 0.25, 0.5, 0], ["Ge", "16i", 0.1833, 0.1833, 0.1833], ["Ge", "24k", 0, 0.1151, 0.3059]], "relaxed_in": "PBE0", "starting_structure": "a calculated one from the Materials Project", "before_relaxation": {"space_group": "Pm-3n", "cell": {"a": 11.02}, "sites": [["Ba", "2a", 0, 0, 0], ["Ba", "6c", 0.25, 0, 0.5], ["Ag", "6d", 0.25, 0.5, 0], ["Ge", "16i", 0.1829, 0.1829, 0.1829], ["Ge", "24k", 0, 0.1152, 0.3073]]}}, "notes_on_the_results": {"notes": ["Relaxed Ba₄Ag₃Ge₂₀: space group Pm-3n, 54 atoms in the primitive cell, 23.89 Å³ per atom, 5.99 g/cm³", "Neighbours: Ba1 has 20 Ge (8 at 3.46 and 12 at 3.56 Å). Ba2 has 20 Ge (8 at 3.67, 8 at 4.05 and 4 at 4.23 Å) and 4 Ag at 3.85 Å. Ag has 4 Ge at 2.57 Å and 4 Ba at 3.85 Å. Ge1 has 4 Ge at 2.51 Å, 4 Ba (1 at 3.46 and 3 at 4.05 Å) and 3 Ag at 4.05 Å [9 more Ge at 3.99 to 4.09 Å]. Ge2 has 3 Ge at 2.51 Å, 1 Ag at 2.57 Å and 4 Ba (1 at 3.56, 2 at 3.67 and 1 at 4.23 Å) [11 more Ge at 4.04 to 4.23 Å].", "Formation energy: −0.269 eV per atom, from bcc Ba (space group Im-3m), fcc Ag (space group Fm-3m) and Ge (space group Fd-3m).", "Magnetism: no moments.", "r²SCAN had relaxed the crystal to 23.85 Å³ per atom.", "Band gap (PBE0): none, so it is a metal."]}, "run_times": {"this_calculation": ["The learned potential PET-MAD, first guess at the structure, which DFT may not use (54 atoms): 9 s on 4 vCPUs (AMD EPYC).", "r²SCAN single point, 3 runs (54 atoms): from 25 s to 54 s (both of those: 5×5×5 k-mesh) on 16 vCPUs, summing to 1.8 min.", "r²SCAN single point (54 atoms, 4 k-points): 16 s on 4 vCPUs (AMD EPYC).", "r²SCAN relaxation (54 atoms, 32 k-points, 4 steps): 29 s on 16 vCPUs (AMD EPYC).", "PBE0 relaxation (54 atoms, 4 k-points, 4 steps): 11 min on 32 vCPUs (AMD EPYC).", "Together these used 6.5 vCPU-hours."]}}